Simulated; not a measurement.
{"material": "amorphous Si₆₇Al₃₃ oxide", "family": "silicate glasses and oxynitrides", "design": {"base": "Si", "second": "Al", "second_percent": 33, "third": null, "third_percent": 0, "fourth": null, "fourth_percent": 0, "nitrogen": 0}, "nominal_atomic_percent": {"Al": 11.64, "O": 64.73, "Si": 23.63}, "method": "One cell of this glass, which learned potentials quenched from the melt and DFT then relaxed. One cell's values scatter about the glass's. Springs kept the hot anions from pairing. So fast a quench leaves more disorder than a real glass has, and the composition may really crystallise or unmix. VASP then calculated the cells in r²SCAN+rVV10 at one k-point, without spin. A cell counts as relaxed if no force is over 0.15 eV/Å. A learned potential proposes how the ions follow a strain or a field, and directions in which it slides are pinned. That can leave one cell's modulus a fifth too high. The moduli are Voigt's averages, an upper bound. Neighbours are counted within 1.32 times the cation's usual distance to its three nearest anions, and their means are over the cations. The mean bond length averages each kind of bond's median. The formation energy is from the elements' crystals and molecules, whose runs had their own cutoff and k-meshes, with no correction. The electrons' responses are plain r²SCAN's. The spectrum is of independent electrons on a finer mesh, with the empty bands raised by HSE06's shift. Tauc's line is fitted where α is 30,000 to 200,000 per cm, and no gap is given where it ends well below the cells' lowest transitions. The index is at 633 nm, from ε∞ in a finite field, with that spectrum's dispersion.", "check_against_measurements": {"summary": "Against measurements on dense films and bulk glasses of oxides and oxynitrides, this method's mean error, and its root-mean-square error in a change, were: density 1% low and 5% (45 cases); Young's modulus 18% low and 21% (29 cases); index 1% high and 3% (34 cases); dielectric constant κ 3% low and 37% (76 cases); Tauc gap 13% low and 23% (31 cases, and 1 with no value). Over amorphous materials of all sorts, they were 1% high and 2% for 50 bond lengths, and 1% high and 13% for 53 coordination numbers. No formation energy or thermal conductivity was compared.", "properties": {"density": {"bar": "met", "least_change_taken_as_resolved": "12%"}, "Young's modulus": {"bar": "missed, with an error in a change of 21% (23% among films), against a bar of 11% and 64% for predicting no change", "least_change_taken_as_resolved": "26%"}, "refractive index": {"bar": "missed, with an error in a change of 4.1% among films, against a bar of 3.5% and 19% for predicting no change", "least_change_taken_as_resolved": "7%"}, "dielectric constant κ": {"bar": "missed, with an error in a change of 37% (45% among films), against a bar of 15% and 90% for predicting no change", "least_change_taken_as_resolved": "45%"}, "Tauc gap": {"bar": "missed, with an error in a change of 23%, against a bar of 9% and 39% for predicting no change", "least_change_taken_as_resolved": "26%"}, "mean bond length": {"bar": "missed, with an error in a change of 2.7% among films, against a bar of 2% and 22% for predicting no change", "least_change_taken_as_resolved": "4%"}, "mean coordination number": {"bar": "missed, with an error in a change of 13% (15% among films), against a bar of 10% and 69% for predicting no change", "least_change_taken_as_resolved": "17%"}}}, "atoms_in_the_cell": {"Al": 12, "O": 66, "Si": 24}, "density_g_per_cm3": 2.215, "youngs_modulus_gpa": 76.138, "mean_coordination": 4.028, "mean_bond_length_angstrom": 1.664, "formation_energy_ev_per_atom": -2.991, "static_dielectric_constant": 4.227, "refractive_index": 1.474, "tauc_gap_ev": 6.43, "bulk_modulus_gpa": 45.573, "shear_modulus_gpa": 31.165, "electronic_dielectric_constant": 2.149, "hse06_gap_between_levels_at_gamma_ev": 5.635, "failures": [], "structure_from_the_learned_potential": {"cubic_cell_side_angstrom": 11.546, "positions_angstrom": {"Al": [[3.101, 6.238, 2.654], [6.592, 2.336, 2.607], [10.287, 4.712, 1.564], [8.779, 1.753, 4.849], [5.789, 5.51, 2.307], [8.766, 9.532, 2.992], [2.653, 3.952, 4.686], [7.136, 2.661, 10.845], [4.885, 11.016, 6.474], [2.243, 9.112, 5.544], [1.24, 3.871, 2.007], [9.13, 8.348, 6.414]], "O": [[3.493, 7.897, 11.412], [8.653, 2.145, 10.167], [10.332, 9.961, 2.445], [7.176, 4.377, 10.702], [2.536, 9.923, 1.367], [9.987, 0.821, 1.484], [4.902, 0.59, 7.792], [8.73, 0.193, 5.509], [2.215, 9.82, 3.989], [3.303, 7.064, 7.816], [10.151, 9.024, 10.261], [7.074, 6.301, 3.217], [11.249, 3.732, 2.979], [7.75, 7.902, 7.309], [8.037, 4.964, 6.947], [7.572, 10.735, 3.395], [10.456, 4.773, 7.784], [3.406, 5.178, 5.841], [8.712, 9.201, 4.931], [0.333, 5.019, 0.824], [0.909, 9.439, 6.581], [3.82, 9.405, 6.605], [5.91, 4.671, 5.51], [1.028, 3.897, 5.22], [8.158, 8.379, 1.909], [0.809, 0.046, 2.477], [3.491, 2.568, 4.342], [2.307, 4.729, 3.086], [5.474, 8.407, 8.483], [9.97, 4.625, 5.131], [9.39, 6.08, 1.866], [5.679, 1.301, 3.582], [5.812, 1.964, 9.972], [3.929, 0.159, 5.255], [6.423, 10.392, 5.929], [7.358, 6.928, 9.762], [9.525, 3.348, 0.942], [8.444, 2.166, 3.134], [9.574, 11.42, 9.315], [4.523, 6.108, 3.723], [6.855, 6.329, 0.8], [4.229, 5.872, 1.319], [2.51, 5.5, 10.865], [1.0, 8.484, 11.282], [7.408, 0.863, 8.184], [7.734, 9.486, 9.313], [0.605, 10.153, 9.141], [5.917, 3.838, 2.276], [6.094, 3.087, 7.619], [9.98, 6.878, 6.291], [10.017, 9.537, 7.651], [1.406, 5.363, 7.536], [9.678, 1.974, 7.726], [7.673, 2.804, 5.537], [7.38, 1.89, 0.972], [5.08, 5.979, 10.406], [0.586, 2.776, 7.527], [11.491, 10.822, 0.122], [0.588, 4.148, 9.76], [1.848, 3.185, 0.527], [10.625, 2.165, 5.292], [3.32, 0.443, 2.772], [2.106, 7.32, 5.52], [11.542, 0.234, 7.06], [2.057, 7.416, 2.009], [5.186, 7.197, 6.08]], "Si": [[2.235, 10.807, 2.719], [1.344, 4.424, 11.147], [7.063, 8.124, 8.711], [8.939, 2.004, 1.542], [8.792, 1.244, 8.888], [0.082, 9.627, 10.615], [11.037, 1.738, 6.945], [9.273, 9.859, 9.196], [4.144, 1.123, 4.01], [9.557, 5.366, 6.559], [2.253, 8.457, 0.783], [6.672, 5.854, 10.756], [11.035, 11.142, 1.65], [7.978, 6.821, 1.997], [0.379, 4.273, 8.156], [7.698, 10.605, 4.999], [5.96, 1.614, 8.411], [3.83, 6.32, 11.322], [2.405, 6.289, 6.71], [4.483, 8.056, 7.281], [4.899, 5.848, 5.284], [0.063, 10.253, 7.609], [11.136, 3.664, 4.639], [6.943, 3.838, 6.47]]}}, "structure_relaxed_by_dft": {"cubic_cell_side_angstrom": 11.547, "positions_angstrom": {"Al": [[3.094, 6.24, 2.659], [6.603, 2.338, 2.607], [10.293, 4.708, 1.574], [8.782, 1.748, 4.85], [5.776, 5.509, 2.31], [8.774, 9.524, 3.01], [2.65, 3.965, 4.69], [7.137, 2.666, 10.852], [4.87, 11.013, 6.471], [2.242, 9.113, 5.538], [1.243, 3.863, 2.01], [9.146, 8.355, 6.413]], "O": [[3.509, 7.905, 11.417], [8.647, 2.14, 10.169], [10.334, 9.956, 2.448], [7.188, 4.38, 10.7], [2.521, 9.928, 1.364], [9.984, 0.811, 1.476], [4.897, 0.58, 7.797], [8.723, 0.193, 5.523], [2.217, 9.833, 3.99], [3.302, 7.073, 7.822], [10.156, 9.019, 10.256], [7.06, 6.292, 3.226], [11.248, 3.729, 2.982], [7.762, 7.917, 7.308], [8.034, 4.969, 6.948], [7.584, 10.742, 3.396], [10.452, 4.77, 7.791], [3.405, 5.181, 5.85], [8.717, 9.204, 4.93], [0.331, 5.005, 0.826], [0.912, 9.433, 6.579], [3.818, 9.411, 6.594], [5.903, 4.668, 5.515], [1.029, 3.893, 5.226], [8.146, 8.374, 1.935], [0.805, 0.053, 2.481], [3.48, 2.58, 4.318], [2.291, 4.742, 3.094], [5.48, 8.413, 8.476], [9.973, 4.63, 5.137], [9.385, 6.07, 1.885], [5.683, 1.311, 3.585], [5.812, 1.977, 9.97], [3.93, 0.185, 5.259], [6.408, 10.393, 5.917], [7.358, 6.931, 9.76], [9.534, 3.343, 0.948], [8.446, 2.156, 3.134], [9.575, 11.422, 9.311], [4.517, 6.098, 3.726], [6.856, 6.329, 0.804], [4.229, 5.873, 1.328], [2.511, 5.509, 10.872], [1.01, 8.478, 11.269], [7.404, 0.858, 8.186], [7.738, 9.491, 9.319], [0.603, 10.157, 9.138], [5.935, 3.838, 2.263], [6.099, 3.079, 7.609], [9.988, 6.881, 6.297], [10.02, 9.537, 7.648], [1.4, 5.365, 7.532], [9.673, 1.974, 7.721], [7.685, 2.813, 5.526], [7.382, 1.891, 0.972], [5.084, 5.972, 10.415], [0.586, 2.774, 7.527], [11.492, 10.814, 0.122], [0.595, 4.147, 9.762], [1.876, 3.191, 0.536], [10.62, 2.164, 5.291], [3.325, 0.445, 2.766], [2.115, 7.323, 5.516], [11.535, 0.231, 7.05], [2.057, 7.415, 2.0], [5.184, 7.199, 6.082]], "Si": [[2.233, 10.812, 2.714], [1.354, 4.421, 11.147], [7.068, 8.131, 8.71], [8.945, 1.998, 1.539], [8.793, 1.243, 8.883], [0.09, 9.622, 10.61], [11.037, 1.739, 6.944], [9.28, 9.859, 9.192], [4.141, 1.135, 4.001], [9.558, 5.369, 6.566], [2.257, 8.46, 0.776], [6.677, 5.857, 10.761], [11.038, 11.137, 1.65], [7.972, 6.814, 2.011], [0.379, 4.272, 8.16], [7.695, 10.607, 5.002], [5.957, 1.612, 8.41], [3.832, 6.324, 11.329], [2.402, 6.293, 6.714], [4.48, 8.064, 7.28], [4.898, 5.847, 5.288], [0.068, 10.255, 7.604], [11.136, 3.666, 4.643], [6.948, 3.839, 6.462]]}}, "run_times": ["melt and quench on the learned potential PET-MAD-S 1.6 (with VASP's single points, to correct its pressure), 5 runs (102 atoms): 2,657 to 6,260 s each on 4 vCPUs (AMD EPYC, Intel Xeon).", "r²SCAN+rVV10 relaxation in VASP, 6 runs (102 atoms): 228 to 1,161 s each on 16 vCPUs (AMD EPYC, Intel Xeon).", "r²SCAN response to a field in VASP, 4 runs (102 atoms): 692 to 1,538 s each on 16 vCPUs (AMD EPYC, Intel Xeon).", "r²SCAN+rVV10 force constants in VASP, 4 runs (102 atoms): 444 to 593 s each on 16 vCPUs (AMD EPYC, Intel Xeon).", "r²SCAN+rVV10 elastic constants in VASP, 6 runs (102 atoms): 639 to 1,081 s each on 16 vCPUs (AMD EPYC, Intel Xeon).", "HSE06 levels in VASP, 4 runs (102 atoms): 137 to 164 s each on 16 vCPUs (AMD EPYC).", "r²SCAN optical spectrum in VASP, 4 runs (102 atoms): 389 to 730 s each on 16 vCPUs (AMD EPYC).", "r²SCAN response to a field in VASP (again, by damped steps, as the Born charges had missed their sum rule), 2 runs (102 atoms): 1,189 to 1,974 s each on 16 vCPUs (AMD EPYC, Intel Xeon).", "melt and quench on the learned potential PET-MAD-S 1.6 (102 atoms): 4,333 s on 4 vCPUs (AMD EPYC)."]}